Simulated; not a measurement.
{"formula": "Ag3CuF8", "space_group": "R-3m", "property": "band gap", "method": {"name": "HSE06, without phonons or spin–orbit coupling", "program": "dft", "known_error": "In our tests HSE06 left no gap in two magnets that are measured to have one of about 1 eV or more."}, "notes": ["The calculation keeps the crystal's symmetry, so it could miss a gap that needs orbitals or charges to order, or atoms to pair.", "The remaining notes are on the crystal's structure and ground state.", "Without a U, r²SCAN can turn an insulating oxide or halide with moments into a metal.", "r²SCAN can give a metal moments that are too large, or that the real one lacks, and can choose the wrong order."], "structure": {"cell": {"a": 7.429, "c": 9.521}, "sites": [["Ag", "9d", 0.5, 0, 0.5], ["Cu", "3b", 0, 0, 0.5], ["F", "6c", 0, 0, 0.1414], ["F", "18h", 0.123, 0.877, 0.6117]], "relaxed_in": "r²SCAN", "starting_structure": "a guess, made by putting other elements into another crystal's structure, and relaxing or resizing it with learned potentials"}, "values": {"band_gap_eV": 0.0}, "ground_state": {"method": "r²SCAN", "program": "dft", "energy_above_hull_meV_per_atom": 0, "band_gap_eV": 0.0, "magnetic_order": "antiferromagnetic"}, "notes_on_the_results": {"notes": ["The bands touch, cross or nearly do, so any gap is under 0.05 eV.", "The band edges aren't followed once the gap has closed, so how far the bands overlap or have crossed is unknown."]}, "run_times": {"this_property": ["HSE06 single point with band energies (24 atoms, 4×4×4 k-mesh, bands at 2 k-points, spin-polarised): 80 s on 32 vCPUs (AMD EPYC).", "PBEsol+U single point, 6 runs (24 atoms, 2×2×2 k-mesh, spin-polarised): 11 to 18 s each on 4 vCPUs (AMD EPYC), summing to 82 s.", "PBEsol+U search for the lowest filling of the orbitals (24 atoms, 2×2×2 k-mesh, spin-polarised, light settings): 21 s on 4 vCPUs (AMD EPYC).", "HSE06 single point with band energies (24 atoms, 4×4×4 k-mesh, bands at 2 k-points, spin-polarised): 3.5 min on 32 vCPUs (AMD EPYC).", "Together these used 2.7 vCPU-hours."]}}